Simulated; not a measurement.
{"formula": "CuAl", "space_group": "C2/m", "property": "dilute substitutional solute", "of": {"solute": "Sn"}, "method": {"name": "r²SCAN supercell, relaxed in a fixed cell and corrected for its strain", "program": "dft", "known_error": "In pure non-magnetic metals, plain r²SCAN missed 22 measured heats of solution by 0.13 eV on average and up to 0.5, 32 changes of volume by 0.6 Å³ and up to 3.8, with transition metals' the worst, and 18 bindings with a vacancy by 0.07 eV and up to 0.2, and all three heats at saturation were 0.3 to 0.7 eV too high; no compound was checked."}, "notes": ["One atom of Sn took the place of one of Al or Cu in a supercell of 80 atoms that repeats every 10.6 Å, and the atoms were relaxed in the fixed cell. Each of six unlike sites was calculated.", "An element's sites are numbered in the order in which the structure lists them."], "values": {"replaces": "Al", "site": ["Al", "4i", 0.1557, 0, 0.8499], "heat_of_solution_from_its_element_eV": 0.72, "chemical_potential_of_the_replaced_atom_for_that_heat_from_its_element_eV": -0.26, "heat_of_solution_at_saturation_eV": 0.72, "change_of_volume_Å3_per_solute_atom": 7.4}, "structure": {"cell": {"a": 11.989, "b": 4.064, "c": 6.859, "beta": 124.98}, "sites": [["Cu", "2a", 0, 0, 0], ["Cu", "4i", 0.1088, 0, 0.4455], ["Cu", "4i", 0.2579, 0, 0.2753], ["Al", "2d", 0, 0.5, 0.5], ["Al", "4i", 0.1557, 0, 0.8499], ["Al", "4i", 0.3773, 0, 0.7591]], "relaxed_in": "r²SCAN", "starting_structure": "a measured one from the Crystallography Open Database"}, "ground_state": {"method": "r²SCAN", "program": "dft", "energy_above_hull_meV_per_atom": 0, "magnetic_order": "none"}, "notes_on_the_results": {"notes": ["Its heat of solution on Al2 is 0.72 eV, counted from grey Sn (space group Fd-3m). That is for the growth of the host that favours the solute most, with a chemical potential, counted from the element at 0 K, of −0.26 eV for Al, in equilibrium with solid Cu₉Al₄ from the Materials Project. The heat would be 0.87 eV on Al3, 1.20 eV on Al1, 2.03 eV on Cu1, 2.40 eV on Cu3 and 2.41 eV on Cu2, in the growth that favours each. So those differences needn't be site preferences. The Sn prefers the site of Al2 to that of Cu1 by 1.42 eV where the host is grown poorest in Al, and the site of Al2 to that of Cu1 by 1.21 eV where it is poorest in Cu. None of the compounds of Sn that were calculated would form first in that growth, so the heat at saturation is the same. The higher the heat at saturation, the less dissolves. r²SCAN puts grey tin about 0.1 eV too low beside the metal, which raises a heat that is counted from it.", "With the Sn on Al2, relaxing moves the nearest atoms: 6 Cu by 0.08 Å outwards on average; 4 Al by 0.08 Å outwards on average. The Sn ends 0.05 Å off the site, and as nearest neighbours has 6 Cu at 2.53 to 2.70 Å and 4 Al at 2.93 to 2.95 Å. By the cell's stress and the host's bulk modulus, each atom of Sn would swell the crystal by 7.4 Å³, or 54% of a mean atom's volume. For the fixed cell's strain, 0.01 eV has been taken off its energy there. This state has no moments, and no run started with one on the solute.", "On Al3 the Sn would change the volume by +8.2 Å³, and has 8 Cu at 2.56 to 2.83 Å and 2 Al at 2.95 Å. On Al1 it would change the volume by +8.9 Å³, and has 6 Cu at 2.47 to 2.64 Å and 4 Al at 2.93 Å. On Cu1 it would change the volume by +16.7 Å³, and has 4 Cu at 2.60 Å and 6 Al at 2.71 to 2.83 Å. On Cu3 it would change the volume by +16.4 Å³, and has 4 Cu at 2.57 to 2.76 Å and 7 Al at 2.57 to 3.03 Å.", "No site between the atoms was calculated. Each cell was relaxed again after the Sn had been pushed 0.3 Å off its place, so that no symmetry could hold it. That gained no more than 0.02 eV. A lower form may still have been missed. Zero-point motion and the entropy of vibrations are left out."]}, "run_times": {"this_property": ["Choice of a supercell: 3 s on 16 vCPUs (AMD EPYC).", "r²SCAN single point (10 atoms, 1,176 k-points): 2.4 min on 4 vCPUs (Intel Xeon 6975P-C).", "r²SCAN single point, 14 runs: from 34 s (10 atoms, 1,176 k-points) to 4.9 min (80 atoms, 147 k-points) on 16 vCPUs (AMD EPYC), summing to 34 min.", "r²SCAN relaxation in a fixed cell, 18 runs (80 atoms, 16 k-points): from 44 s (4 steps) to 1.9 min (5 steps) on 16 vCPUs (AMD EPYC), summing to 23 min.", "Together these used 16 vCPU-hours.", "Its runs, timed or not, include those on the perfect crystal, but not any shared ones behind its elements' energies and its competing phases."]}}